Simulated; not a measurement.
{"material": "BaIr2Si2", "space_group": "P2_1/c (14)", "method": "Plane-wave PAW DFT in our DFT code, on a perfect, fully ordered crystal, which may really be disordered, or stable only at another pressure or temperature. The main method, r²SCAN, relaxed it at 0 K within its space group, and searched its primitive cell for a lower electronic or magnetic state. Its Fermi surface is in r²SCAN, PBEsol, LAK (the meta-GGA of Lebeda, Aschebrock and Kümmel), HSE06 and r²SCAN with spin–orbit coupling, all from that structure and any moments, with no further search. Spin–orbit coupling is left out unless it's named. The interpolated bands were cut into sheets at a row of energies, for a thermal mean at 295 K, and Chambers's formula was summed over the electrons' semiclassical orbits on them, without magnetic breakdown. Except in any section on phonons, the scattering isn't calculated. Every state is assumed to have either the same mean free path λ or the same relaxation time, whose size then cancels from the weak-field Hall coefficient.", "definitions": "The Hall tensor R is that of E = (R B) × J, and is negative for electrons. Its mean is a third of its trace. The Hall density is 1/|eR|, from that mean, and counts the carriers only for a single round pocket. ρλ is the resistivity times an equal path, and its mean is that of the mean conductivity. The Hall mobility is the size of the mean R over the mean resistivity, so in an anisotropic metal it mixes directions. It's left out where the anisotropy is extreme, or puts it above the mobility for every choice of axes. The ballistic conductance is per area of the named plane. x lies along a, y in the plane of a and b, and z at right angles to both.", "tests": "Our tests, as shares of a Hall tensor's largest component (or of 0.5e-10 m³/C, if that is more), for assumed scattering: in the main method, finer meshes and sheets moved about 4,000 metals' tensors at 0 K by a median 0.3%, about one in 100 by over 10%, and the worst by 56%. Our own sum over the triangles stands in for the orbits where the usual sheets failed, where ρλ differs over tenfold between directions, or where the tensors at 0 and 295 K lie very far apart. In PBEsol, VASP with BoltzTraP2 repeated 131 cells of up to 8 atoms within a median 2.5% for equal paths and 5% for equal times, though a tenth were over about 20% off, and the worst 73%. The finer settings moved the mean transverse magnetoresistance at 100 T nm by a median 0.3% of itself and up to 20%, where it's over 0.001%. HSE06's k-mesh is twice as coarse as the others', and neither it nor the phonons' meshes were tested.", "lab_check": "Our Hall coefficients missed their lab check, which was fixed beforehand for equal paths. In 15 nonmagnetic compounds at room temperature, two of them silicides and none an aluminide, the main method's differed from the measured ones by a median 59%, with one sign wrong, and 5 of 14 elements' signs were wrong too. For equal times the compounds' differed by 57%, with no sign wrong. With the phonons' own scattering they differed by 39%, with no sign wrong, in the 14 that gave a value. Most of the measurements are of films or were read off figures, and three doubtful ones were left out. Other studies of three of our worst misses, which we looked for only afterwards, differ from those used by up to tenfold and lie nearer to ours, so these figures may overstate our errors up to twofold.", "doubts": ["Some of these results are doubtful; see the notes after them."], "with_the_phonons'_scattering": "Its phonons weren't calculated, so its stability is unchecked too.", "Hall_coefficient_at_295_K_for_assumed_scattering_1e-10_m3_C": {"r²SCAN": {"equal_mean_free_paths": {"xx": -1.97, "xz": 1.85, "yy": 2.54, "zx": 3.4, "zz": 9.29, "mean": 3.29}, "equal_relaxation_times": {"xx": -5.18, "xz": 1.56, "yy": 1.5, "zx": 3.54, "zz": 8.78, "mean": 1.7}}, "PBEsol": {"equal_mean_free_paths": {"xx": -1.73, "xz": 2.7, "yy": 2.63, "zx": 3.78, "zz": 7.86, "mean": 2.92}, "equal_relaxation_times": {"xx": -4.81, "xz": 2.73, "yy": 2.05, "zx": 3.93, "zz": 7.65, "mean": 1.63}}, "LAK": {"equal_mean_free_paths": {"xx": -1.95, "xz": 0.914, "yy": 2.12, "zx": 2.94, "zz": 10.3, "mean": 3.47}, "equal_relaxation_times": {"xx": -5.19, "xz": 0.853, "yy": 2.21, "zx": 3.33, "zz": 9.67, "mean": 2.23}}, "HSE06": {"equal_mean_free_paths": {"xx": -1.16, "xz": 0.139, "yy": 1.03, "zx": 2.46, "zz": 11.2, "mean": 3.68}, "equal_relaxation_times": {"xx": -4.03, "xz": -0.103, "yy": 1.74, "zx": 2.84, "zz": 10.5, "mean": 2.72}}, "r²SCAN with spin–orbit coupling": {"equal_mean_free_paths": {"xx": 1.56, "xz": 3.06, "yy": 1.86, "zx": 3.31, "zz": 9.01, "mean": 4.14}, "equal_relaxation_times": {"xx": -4.99, "xz": 3.58, "yy": -0.753, "zx": 4.46, "zz": 10.3, "mean": 1.53}}}, "its_mean_for_equal_paths": {"sign": "All 5 methods with a value have it positive, though they share that assumption.", "range_across_methods_1e-10_m3_C": 1.22, "as_percent_of_their_mean_size": 35.0}, "from_that_mean": {"r²SCAN": {"sign": "as of holes", "Hall_density_1e22_per_cm3": 1.9, "Hall_density_per_atom": 0.39, "Hall_mobility_for_each_nm_of_path_cm2_V_s": 0.925}, "PBEsol": {"sign": "as of holes", "Hall_density_1e22_per_cm3": 2.14, "Hall_density_per_atom": 0.44, "Hall_mobility_for_each_nm_of_path_cm2_V_s": 0.852}, "LAK": {"sign": "as of holes", "Hall_density_1e22_per_cm3": 1.8, "Hall_density_per_atom": 0.37, "Hall_mobility_for_each_nm_of_path_cm2_V_s": 0.953}, "HSE06": {"sign": "as of holes", "Hall_density_1e22_per_cm3": 1.69, "Hall_density_per_atom": 0.349, "Hall_mobility_for_each_nm_of_path_cm2_V_s": 0.999}, "r²SCAN with spin–orbit coupling": {"sign": "as of holes", "Hall_density_1e22_per_cm3": 1.51, "Hall_density_per_atom": 0.31, "Hall_mobility_for_each_nm_of_path_cm2_V_s": 1.04}}, "by_band_in_r²SCAN_for_equal_paths": {"about": "The bands near the Fermi level, upwards in energy, but for those with next to no part. Two that a screw axis sticks together on a face of the zone count as one.", "bands": [{"percent_of_the_conductivity": 58.3, "part_of_the_mean_Hall_coefficient_1e-10_m3_C": 9.36}, {"percent_of_the_conductivity": 41.7, "part_of_the_mean_Hall_coefficient_1e-10_m3_C": -6.07}]}, "magnetoresistance": {"about": "The rise of the resistivity in a field, in % and to no finer than 0.001, for equal paths. It depends only on the field times the path. A mean is over fields and currents along x, y and z. These values have no lab check.", "transverse_mean": {"r²SCAN": {"100 T nm": 1.7, "1000 T nm": 55.0}, "PBEsol": {"100 T nm": 1.7, "1000 T nm": 59.0}, "LAK": {"100 T nm": 1.6, "1000 T nm": 51.0}, "HSE06": {"100 T nm": 1.6, "1000 T nm": 48.0}, "r²SCAN with spin–orbit coupling": {"100 T nm": 1.6, "1000 T nm": 53.0}}, "longitudinal_mean": {"r²SCAN": {"100 T nm": 0.84, "1000 T nm": 17.0}, "PBEsol": {"100 T nm": 0.84, "1000 T nm": 18.0}, "LAK": {"100 T nm": 0.84, "1000 T nm": 17.0}, "HSE06": {"100 T nm": 0.78, "1000 T nm": 15.0}, "r²SCAN with spin–orbit coupling": {"100 T nm": 0.58, "1000 T nm": 14.0}}, "in_r²SCAN_at_100_T_nm": {"field along x": {"current along x": 1.0, "current along y": 0.67, "current along z": 3.5}, "field along y": {"current along x": 0.98, "current along y": 0.26, "current along z": 2.0}, "field along z": {"current along x": 2.1, "current along y": 0.76, "current along z": 1.3}}}, "Fermi_surface": {"r²SCAN": {"rho_lambda_1e-16_ohm_m2": {"xx": 52.4, "xz": 11.3, "yy": 20.5, "zx": 11.3, "zz": 66.0, "mean": 35.6}, "mean_speed_1e5_m_s": 3.94, "ballistic_conductance_1e15_S_m2": {"(001)": 0.144, "(100)": 0.168, "(010)": 0.3, "(110)": 0.251, "(101)": 0.142, "(011)": 0.247, "(111)": 0.216}}, "PBEsol": {"rho_lambda_1e-16_ohm_m2": {"xx": 49.9, "xz": 10.1, "yy": 20.0, "zx": 10.1, "zz": 61.2, "mean": 34.3}, "mean_speed_1e5_m_s": 3.7, "ballistic_conductance_1e15_S_m2": {"(001)": 0.153, "(100)": 0.175, "(010)": 0.309, "(110)": 0.259, "(101)": 0.151, "(011)": 0.254, "(111)": 0.224}}, "LAK": {"rho_lambda_1e-16_ohm_m2": {"xx": 53.6, "xz": 12.0, "yy": 21.2, "zx": 12.0, "zz": 66.6, "mean": 36.4}, "mean_speed_1e5_m_s": 3.97, "ballistic_conductance_1e15_S_m2": {"(001)": 0.141, "(100)": 0.165, "(010)": 0.29, "(110)": 0.243, "(101)": 0.139, "(011)": 0.241, "(111)": 0.211}}, "HSE06": {"rho_lambda_1e-16_ohm_m2": {"xx": 55.8, "xz": 13.0, "yy": 21.1, "zx": 13.0, "zz": 68.8, "mean": 36.9}, "mean_speed_1e5_m_s": 4.64, "ballistic_conductance_1e15_S_m2": {"(001)": 0.14, "(100)": 0.159, "(010)": 0.291, "(110)": 0.242, "(101)": 0.134, "(011)": 0.239, "(111)": 0.209}}, "r²SCAN with spin–orbit coupling": {"rho_lambda_1e-16_ohm_m2": {"xx": 57.3, "xz": 9.03, "yy": 23.1, "zx": 9.03, "zz": 73.5, "mean": 40.0}, "mean_speed_1e5_m_s": 3.59, "ballistic_conductance_1e15_S_m2": {"(001)": 0.125, "(100)": 0.151, "(010)": 0.263, "(110)": 0.223, "(101)": 0.132, "(011)": 0.22, "(111)": 0.195}}}, "at_0_K": {"Hall_coefficient_1e-10_m3_C": {"r²SCAN": {"equal_mean_free_paths": {"xx": -4.34, "xz": 1.89, "yy": 3.54, "zx": 3.74, "zz": 9.6, "mean": 2.93}, "equal_relaxation_times": {"xx": -6.03, "xz": 1.42, "yy": 2.12, "zx": 3.59, "zz": 9.1, "mean": 1.73}}, "r²SCAN with spin–orbit coupling": {"equal_mean_free_paths": {"xx": 4.12, "xz": 3.32, "yy": 4.23, "zx": 3.23, "zz": 9.86, "mean": 6.07}, "equal_relaxation_times": {"xx": -4.17, "xz": 3.5, "yy": -0.009, "zx": 4.26, "zz": 10.8, "mean": 2.19}}}, "largest_change_of_a_component_with_finer_meshes_and_sheets_in_r²SCAN": {"equal_mean_free_paths": {"1e-10_m3_C": 0.007, "percent_of_the_largest_component": 0.1}, "equal_relaxation_times": {"1e-10_m3_C": 0.012, "percent_of_the_largest_component": 0.1}}}, "copper_calculated_likewise": {"Hall_coefficient_at_295_K_1e-10_m3_C": {"with_the_phonons'_scattering": {"r²SCAN": -0.399, "PBEsol": -0.389, "RPBE": -0.477}, "equal_mean_free_paths": {"r²SCAN": -0.357, "PBEsol": -0.358, "LAK": -0.35, "HSE06": -0.375}, "equal_relaxation_times": {"r²SCAN": -0.452, "PBEsol": -0.453, "LAK": -0.444, "HSE06": -0.472}}, "transverse_magnetoresistance_at_100_T_nm_percent": {"r²SCAN": 0.027, "PBEsol": 0.027, "LAK": 0.027, "HSE06": 0.028}}, "structure_in_r²SCAN": {"conventional_cell": {"lengths_A": [7.9227, 6.7228, 7.7276], "angles_deg": [90.0, 91.83, 90.0]}, "primitive_vectors_A": [[7.9227, 0.0, 0.0], [0.0, 6.7228, 0.0], [-0.2467, 0.0, 7.7237]], "fractional_sites": [["Ba", 0.2345, 0.1174, 0.4968], ["Ba", 0.7655, 0.6174, 0.0032], ["Ba", 0.7655, 0.8826, 0.5032], ["Ba", 0.2345, 0.3826, 0.9968], ["Ir", 0.1377, 0.6671, 0.6703], ["Ir", 0.8623, 0.1671, 0.8297], ["Ir", 0.8623, 0.3329, 0.3297], ["Ir", 0.1377, 0.8329, 0.1703], ["Ir", 0.3787, 0.6044, 0.3859], ["Ir", 0.6213, 0.1044, 0.1141], ["Ir", 0.6213, 0.3956, 0.6141], ["Ir", 0.3787, 0.8956, 0.8859], ["Si", 0.0735, 0.5802, 0.3717], ["Si", 0.9265, 0.0802, 0.1283], ["Si", 0.9265, 0.4198, 0.6283], ["Si", 0.0735, 0.9198, 0.8717], ["Si", 0.4366, 0.649, 0.6864], ["Si", 0.5634, 0.149, 0.8136], ["Si", 0.5634, 0.351, 0.3136], ["Si", 0.4366, 0.851, 0.1864]]}, "notes_on_the_results": {"doubts": ["In HSE06 the program warned of a possible lower state, with a gap or unpaired spins, though true metals can get that warning too. None was searched for.", "In r²SCAN its bands' parts of the mean Hall coefficient for equal paths nearly cancel, so unequal scattering could change even its sign.", "In r²SCAN its ρλ differs 3.5-fold between directions, so a polycrystal's Hall coefficient can lie far from this mean."]}, "run_times": ["r²SCAN relaxation of the crystal, with a search for lower electronic states, in our DFT code (20 atoms): 847 s on 32 vCPUs (Intel Xeon).", "r²SCAN Fermi sheets at 295 K, with their orbits in a magnetic field, in our DFT code (20 atoms): 143 s on 16 vCPUs (AMD EPYC).", "r²SCAN Fermi sheets at 0 K, with their orbits in a magnetic field, in our DFT code, 2 runs (20 atoms): 89 to 536 s each on 16 vCPUs (Intel Xeon).", "PBEsol Fermi sheets at 295 K, with their orbits in a magnetic field, in our DFT code (20 atoms): 307 s on 16 vCPUs (Intel Xeon).", "LAK Fermi sheets at 295 K, with their orbits in a magnetic field, in our DFT code (20 atoms): 187 s on 16 vCPUs (Intel Xeon).", "HSE06 Fermi sheets at 295 K, with their orbits in a magnetic field, in our DFT code (20 atoms): 443 s on 16 vCPUs (Intel Xeon).", "r²SCAN with spin–orbit coupling Fermi sheets at 295 K, with their orbits in a magnetic field, in our DFT code (20 atoms): 626 s on 16 vCPUs (AMD EPYC).", "r²SCAN with spin–orbit coupling Fermi sheets at 0 K, with their orbits in a magnetic field, in our DFT code (20 atoms): 998 s on 16 vCPUs (Intel Xeon)."]}